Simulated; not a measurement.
{"formula": "Al2TeS4", "space_group": "I4/m", "property": "large polarons", "method": {"name": "r²SCAN, by Fröhlich's model and Feynman's solution of it, from the band masses, the Born charges and the vibrations at Γ", "program": "dft", "known_error": "In our tests on six simple semiconductors and halides, the electrons' coupling lay within 20% of the value that follows from measurements in five (listed by Devreese, arXiv:cond-mat/0004497) and was half of it in CuCl (whose measured phonon we took from memory), and holes, edges of d or f bands and compounds of Pb, Bi or Po weren't tested."}, "notes": ["Spin–orbit coupling is left out. Where an edge is made of the levels of Te, other than s levels, it can change that carrier's mass severalfold, and the other values change with the mass.", "Masses are in electron masses, at the polar phonons' energy from each band edge, and α is the Fröhlich coupling. The model leaves out short-range forces, which can trap a carrier whatever its α.", "Here k is in the reciprocal vectors of the cell that is given.", "The remaining notes are on the crystal's structure and ground state.", "The gap in r²SCAN is typically 20 to 30% too narrow, by our tests."], "structure": {"cell": {"a": 7.426, "c": 6.078}, "sites": [["Al", "4d", 0, 0.5, 0.25], ["Te", "2a", 0, 0, 0], ["S", "8h", 0.152, 0.3308, 0]], "relaxed_in": "r²SCAN", "starting_structure": "a calculated one from the Alexandria database"}, "values": {"electron_frohlich_coupling": 1.95, "electron_polaron_binding_meV": 69, "electron_polaron_mass_m_e": 1.4, "hole_frohlich_coupling": 1.94, "hole_polaron_binding_meV": 68, "hole_polaron_mass_m_e": 1.5, "mean_longitudinal_polar_phonon_meV": 34}, "ground_state": {"method": "r²SCAN", "program": "dft", "energy_above_hull_meV_per_atom": 21, "magnetic_order": "none"}, "notes_on_the_results": {"notes": ["ε∞ is 6.20 and ε₀ is 15.6, and 1/ε∞ − 1/ε₀, as a mean over directions, is 0.0933. The longitudinal polar modes that screen most lie between 17 and 61 meV. One mean stands for them only roughly.", "Electrons, at a point near k = (0.76, 0.1, 0): the conductivity mass is 0.85, and α uses ⟨√m⟩² = 1.0. Summed over the polar modes, α is 1.95, and with a mean phonon of 34 meV the length √(ħ/2mω) is 10.3 Å. The polaron is bound by 68.9 meV, and its mass is 1.4. With the band's anisotropy, the coupling is taken to add to the polaron's mass as α = 2.45 would in a round band. By direction and band, the masses run from about 0.40 to 2.3 or more, so one mass stands for them only roughly.", "Holes, at a point near k = (0, 0, 0.51): the conductivity mass is 1.0, and α uses ⟨√m⟩² = 1.0. Summed over the polar modes, α is 1.94, and with a mean phonon of 34 meV the length √(ħ/2mω) is 10.4 Å. The polaron is bound by 68.4 meV, and its mass is 1.5."]}, "run_times": {"this_property": ["r²SCAN DFPT Γ-point phonons, permittivity and Born charges with their ground state (7 atoms, 96 k-points, further k-points of its own for the field's response): 10 s on 16 vCPUs (AMD EPYC).", "r²SCAN single point with band energies (7 atoms, 63 k-points, bands at 197 k-points): 6 s on 16 vCPUs (Intel Xeon).", "r²SCAN single point with band energies, 3 runs (7 atoms, 63 k-points): from 4 s (bands at 1 k-point) to 16 s (bands at 99 k-points) on 4 vCPUs (Intel Xeon), summing to 25 s.", "Together these used 5.9 vCPU-minutes."]}}